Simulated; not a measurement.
{"guest": "Pd", "face": "tetragonal WSi₂(112)", "about": "Pd in place of Si, from the face inwards. That bears on whether it gathers at the face of a growing film of WSi2, or is buried in it. The face was cut from the crystal with a = 3.23, c = 7.86 Å, with Si outermost. Its outer atoms shift off their symmetric places, in patterns that lie within 0.02 eV a cell of one another.", "method": "Plane-wave PAW DFT in VASP 6.6.1, with its usual datasets at 450 eV. rev-vdW-DF2 made the structures, from the proposals of the learned potential PET-MAD. RPBE, BEEF-vdW and r²SCAN+rVV10 are single points on those, with all lengths scaled to each one's own lattice. The face is an ideal one, in a small cell with no other defect, and energies are electronic unless they say otherwise. The slab is W20Si48, 10.4 Å thick with its lowest 20 atoms held, in a cell of 0.83 nm² by 24 Å. Its k-mesh is 3×2 shifted for structures and 4×4 shifted for energies, which are extrapolated from a Gaussian smearing of 0.2 eV, and have a dipole correction. The slab's runs have no spin, and each state was tested for a magnet from one start in rev-vdW-DF2. Against rev-vdW-DF2's, lengths are +0.5% in RPBE, +0.0% in BEEF-vdW, -0.6% in r²SCAN+rVV10. The guest is counted from solid Pd, and the atom that it replaces from solid Si, which needn't be in equilibrium with this compound.", "search": "One Si atom was replaced in each of 4 of its planes. At each site, PET-MAD relaxed 32 starts up to 1.5 Å off the site, and DFT the lowest one or two that stayed within 2.4 Å of it and left the other atoms on theirs. Any structure in which whole planes of the film had slid was set aside, even if lower, since these values are for the unfaulted film. The guest may be lower between the atoms, on top of the face, or where a neighbour has filled the site, none of which is sought here, and nor is any barrier.", "known_errors": ["Our check against measurements, mostly quoted ones, had only lone atoms in pure metals, with no halogen and only two on a lattice site. It added the interstitials' zero-point energies. For the deepest H's energy against the enthalpy of solution in the bulk, in 14 cases (H), rev-vdW-DF2 was off by a mean 0.11 eV (24% of their mean size), and by 21% in the changes between them, which met our mark. The first figure is 42% in RPBE, 52% in BEEF-vdW and 23% in r²SCAN+rVV10. For the face's state against the deepest, beside the enthalpy of segregation, in 15 cases (C, S, Si and H), rev-vdW-DF2 was off by a mean 0.29 eV (23% of their mean size), and by 56% in the changes between them, which missed our mark. The first figure is 25% in RPBE, 25% in BEEF-vdW and 30% in r²SCAN+rVV10. Those on a lattice site were off by 0.70 eV (50%) and 0.75 eV (79%), against measurements that we had marked beforehand as weak.", "In random samples, the differences between a case's states and tops moved by a mean 0.01 eV (1% of their mean size) and at most 0.10 eV, in 174 cases, with two more k-points each way in rev-vdW-DF2. Lone atoms' formation energies then moved by a mean 0.01 eV (1% of their mean size) and at most 0.14 eV, in 171 cases. The Bader charges' grid wasn't tested.", "Our DFT code, a second code with its own datasets, differed on the energies between states and tops by a mean 0.02 eV (1% of their mean size) and at most 0.14 eV, in 122 cases, and in r²SCAN+rVV10 by a mean 0.02 eV (1% of their mean size) and at most 0.15 eV, in 122 cases. It didn't repeat the formation energies.", "On lattice sites, a larger slab moved those differences in rev-vdW-DF2 by a mean 0.11 eV (13% of their mean size) and at most 0.53 eV, in 18 cases, and the formation energies by a mean 0.09 eV (5% of their mean size) and at most 0.59 eV, in 20 cases.", "Between the atoms, a larger slab moved those differences in rev-vdW-DF2 by a mean 0.08 eV (4% of their mean size) and at most 0.37 eV, in 9 cases, and the formation energies by a mean 0.05 eV (4% of their mean size) and at most 0.20 eV, in 9 cases.", "With three times the starts, on the same potential, 1 of 119 states and 1 of 15 tops were new or over 0.05 eV lower."], "sites": [{"site_under_the_outermost_atoms_Å": 0.0, "the_guest_lies": "in the site", "formation_energy_eV": {"rev-vdW-DF2": 0.19, "RPBE": -0.03, "BEEF-vdW": 0.02, "r²SCAN+rVV10": 0.26, "range": "0.29 eV, 232% of their mean size", "signs": "too near zero to tell"}, "energy_over_that_at_4.4_Å_eV": {"rev-vdW-DF2": -1.74, "RPBE": -2.0, "BEEF-vdW": -2.09, "r²SCAN+rVV10": -1.94, "range": "0.35 eV, 18% of their mean size", "signs": "agree"}, "in_rev-vdW-DF2": {"move_off_the_site_Å": 0.28, "height_over_the_clean_face's_outermost_atoms_Å": 0.26, "nearest_neighbours_Å": {"Si": [2.52, 2.53, 2.71], "W": [2.73, 2.8]}, "bader_charge_e": -0.39, "largest_move_of_a_film_atom_Å": 0.15, "it_and_its_neighbours_Å": "Pd 0.00 0.00 0.26; Si 2.15 1.12 -0.44; Si -2.17 1.10 -0.43; Si -0.02 -0.05 -2.45; W -0.02 2.27 -1.26; W -0.02 -2.35 -1.25"}}, {"site_under_the_outermost_atoms_Å": 0.5, "the_guest_lies": "in the site", "formation_energy_eV": {"rev-vdW-DF2": -0.34, "RPBE": -0.45, "BEEF-vdW": -0.38, "r²SCAN+rVV10": -0.27, "range": "0.18 eV, 50% of their mean size", "signs": "agree"}, "energy_over_that_at_4.4_Å_eV": {"rev-vdW-DF2": -2.27, "RPBE": -2.42, "BEEF-vdW": -2.48, "r²SCAN+rVV10": -2.47, "range": "0.21 eV, 9% of their mean size", "signs": "agree"}, "in_rev-vdW-DF2": {"move_off_the_site_Å": 0.43, "height_over_the_clean_face's_outermost_atoms_Å": -0.1, "nearest_neighbours_Å": {"Si": [2.39, 2.39, 2.55, 2.9], "W": [2.8, 2.8]}, "bader_charge_e": -0.62, "largest_move_of_a_film_atom_Å": 0.34, "it_and_its_neighbours_Å": "Pd 0.00 0.00 -0.10; Si 1.97 -1.34 -0.08; Si -1.98 -1.34 -0.08; Si 0.00 2.07 -1.58; W -2.36 0.96 -1.25; W 2.36 0.96 -1.25; Si 0.00 -2.41 -1.72"}}, {"site_under_the_outermost_atoms_Å": 2.5, "the_guest_lies": "in the site", "formation_energy_eV": {"rev-vdW-DF2": 1.56, "RPBE": 1.59, "BEEF-vdW": 1.72, "r²SCAN+rVV10": 1.76, "range": "0.20 eV, 12% of their mean size", "signs": "agree"}, "energy_over_that_at_4.4_Å_eV": {"rev-vdW-DF2": -0.37, "RPBE": -0.38, "BEEF-vdW": -0.38, "r²SCAN+rVV10": -0.44, "range": "0.07 eV, 18% of their mean size", "signs": "agree"}, "in_rev-vdW-DF2": {"move_off_the_site_Å": 0.2, "height_over_the_clean_face's_outermost_atoms_Å": -2.36, "nearest_neighbours_Å": {"Si": [2.42, 2.51, 2.54, 2.61, 2.72], "W": [2.69, 2.69, 2.77, 2.77, 2.8]}, "bader_charge_e": -0.72, "largest_move_of_a_film_atom_Å": 0.52, "it_and_its_neighbours_Å": "Pd 0.00 0.00 -2.36; Si -0.51 -0.02 0.01; Si -0.01 -2.12 -3.70; Si 2.20 -1.04 -1.65; Si -2.30 -1.03 -1.65; W -0.03 -2.35 -1.06; W -0.02 2.43 -1.19; Si 0.00 2.34 -3.74; W -2.32 1.29 -3.14; W 2.31 1.30 -3.15; W -0.01 0.13 -5.15"}}, {"site_under_the_outermost_atoms_Å": 4.4, "the_guest_lies": "in the site", "formation_energy_eV": {"rev-vdW-DF2": 1.93, "RPBE": 1.97, "BEEF-vdW": 2.11, "r²SCAN+rVV10": 2.2, "range": "0.27 eV, 13% of their mean size", "signs": "agree"}, "in_rev-vdW-DF2": {"move_off_the_site_Å": 0.12, "height_over_the_clean_face's_outermost_atoms_Å": -4.32, "nearest_neighbours_Å": {"Si": [2.53, 2.54, 2.57, 2.62, 2.66], "W": [2.67, 2.7, 2.76, 2.77, 2.8]}, "bader_charge_e": -0.68, "largest_move_of_a_film_atom_Å": 0.37, "it_and_its_neighbours_Å": "Pd 0.00 0.00 -4.32; Si 2.22 -1.09 -3.77; Si -2.23 -1.08 -3.76; Si -0.01 -2.17 -5.70; Si -0.03 0.03 -1.70; Si -0.01 2.26 -5.71; W -0.01 -2.35 -3.04; W -0.01 2.41 -3.09; W 2.34 1.22 -5.13; W -2.35 1.22 -5.13; W -0.01 0.08 -7.12"}}], "doubts": ["Some of these results are doubtful; see the notes after them."], "notes_on_the_results": {"doubts": ["The state at 0.0 Å isn't the lowest that was found. A structure with the guest over 2.4 Å from the site lies 0.54 eV lower, in rev-vdW-DF2 on the structures' mesh, and such structures weren't sought for themselves."]}, "run_times": ["rev-vdW-DF2 single points on a crystal at several volumes in VASP, 3 runs (1 to 3 atoms): 327 to 395 s each on 16 vCPUs (AMD EPYC, Intel Xeon).", "RPBE single points on a crystal at several volumes in VASP, 3 runs (1 to 3 atoms): 23 to 76 s each on 16 vCPUs (AMD EPYC, Intel Xeon).", "BEEF-vdW single points on a crystal at several volumes in VASP, 3 runs (1 to 3 atoms): 225 to 552 s each on 16 vCPUs (AMD EPYC, Intel Xeon).", "r²SCAN+rVV10 single points on a crystal at several volumes in VASP, 3 runs (1 to 3 atoms): 84 to 367 s each on 16 vCPUs (AMD EPYC).", "a search with the learned potential PET-MAD, 5 runs (68 atoms): 46 to 114 s each on 16 vCPUs (AMD EPYC).", "rev-vdW-DF2 relaxation of a slab in VASP, with the learned potential PET-MAD choosing the steps, 8 runs (68 atoms): 425 to 1,314 s each on 16 vCPUs (AMD EPYC, Intel Xeon).", "rev-vdW-DF2 single point on a slab in VASP, with Bader's charges by critic2, 6 runs (68 atoms): 522 to 668 s each on 16 vCPUs (AMD EPYC, Intel Xeon).", "RPBE, BEEF-vdW and r²SCAN+rVV10 single points on a slab in VASP, 5 runs (68 atoms): 2,447 to 4,211 s each on 16 vCPUs (AMD EPYC, Intel Xeon).", "rev-vdW-DF2 test for spin in VASP, 5 runs (68 atoms): 607 to 1,197 s each on 16 vCPUs (AMD EPYC, Intel Xeon)."]}